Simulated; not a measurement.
{"formula": "Cu4Mg2V6O21", "space_group": "P1", "property": "effective masses", "method": {"name": "r²SCAN without spin–orbit coupling or phonons, as the bare bands' conductivity masses, averaged over each edge's carriers at 300 K", "program": "The DFT code and BoltzTraP2 26.3.1"}, "notes": ["A carrier's mass is the harmonic mean over directions.", "The distance to the next band is the least at one k-point, among the states within 0.1 eV of the edge.", "A density-of-states mass is that of one band with both spins which would hold as many carriers.", "The moments are held in their order, which a real crystal may have lost at 300 K. Another order, even of nearly the same energy, can halve or double a heavy mass.", "Values are capped at 50 mₑ. A heavier mass is only rough, and the interpolation's noise can make it far too light.", "The calculated cell is nearly 3 copies of a smaller one. That folds the bands, so the next band can be the same one, brought from another wavevector.", "The remaining notes are on the crystal's structure and ground state.", "r²SCAN can choose the wrong magnetic order, or give one to a crystal that really has none."], "caution": "Some of these results are doubtful; see the notes after them.", "values": {"electron_mass_mₑ": 9.7, "electron_masses_by_direction_mₑ": {"at 5° from [1−10]": 4.1, "at 5° from [110]": 16, "normal to the ab plane": "over 50"}, "electron_density_of_states_mass_mₑ": 3.8, "effective_density_of_conduction_states_at_300_K_per_cm3": 1.8e+20, "distance_to_the_next_conduction_band_of_its_spin_eV": 0.06, "distance_to_the_conduction_bottom_of_the_other_spin_eV": 0.13, "hole_mass_mₑ": 24, "hole_masses_by_direction_mₑ": {"at 11° from a": 13, "at 12° from the normal to the ac plane": 21, "normal to the ab plane": "over 50"}, "hole_density_of_states_mass_mₑ": 6.6, "effective_density_of_valence_states_at_300_K_per_cm3": 4.3e+20, "distance_to_the_next_valence_band_of_its_spin_eV": 0.01, "distance_to_the_valence_top_of_the_other_spin_eV": 0.06}, "structure": {"cell": {"a": 5.537, "b": 5.583, "c": 28.582, "alpha": 94.05, "beta": 93.72, "gamma": 92.8}, "sites": [["Cu", "1a", 0, 0, 0], ["Cu", "1a", 0.0145, 0.315, 0.833], ["Cu", "1a", 0.118, 0.4186, 0.3425], ["Cu", "1a", 0.328, 0.3327, 0.6669], ["Cu", "1a", 0.3433, 0.6487, 0.4996], ["Cu", "1a", 0.4639, 0.7479, 0.009], ["Cu", "1a", 0.6856, 0.982, 0.1663], ["Cu", "1a", 0.7918, 0.0804, 0.6757], ["Mg", "1a", 0.1253, 0.1324, 0.5123], ["Mg", "1a", 0.468, 0.4652, 0.1779], ["Mg", "1a", 0.6337, 0.6387, 0.3303], ["Mg", "1a", 0.7973, 0.7981, 0.8451], ["V", "1a", 0.0423, 0.6344, 0.7421], ["V", "1a", 0.0857, 0.776, 0.6006], ["V", "1a", 0.1335, 0.7313, 0.0998], ["V", "1a", 0.319, 0.0152, 0.9077], ["V", "1a", 0.3648, 0.9714, 0.4087], ["V", "1a", 0.4288, 0.1143, 0.2679], ["V", "1a", 0.4611, 0.0627, 0.7666], ["V", "1a", 0.647, 0.3474, 0.5745], ["V", "1a", 0.7147, 0.3019, 0.0753], ["V", "1a", 0.7564, 0.4433, 0.9338], ["V", "1a", 0.7884, 0.3929, 0.4326], ["V", "1a", 0.9896, 0.6756, 0.2406], ["O", "1a", 0.0327, 0.3925, 0.4703], ["O", "1a", 0.0545, 0.0265, 0.6363], ["O", "1a", 0.0615, 0.0397, 0.8717], ["O", "1a", 0.0591, 0.3861, 0.705], ["O", "1a", 0.1423, 0.9609, 0.2542], ["O", "1a", 0.1681, 0.4999, 0.2117], ["O", "1a", 0.2054, 0.176, 0.383], ["O", "1a", 0.1965, 0.8422, 0.0458], ["O", "1a", 0.2178, 0.8478, 0.55], ["O", "1a", 0.2465, 0.9095, 0.4619], ["O", "1a", 0.2527, 0.5845, 0.6284], ["O", "1a", 0.2622, 0.9014, 0.9614], ["O", "1a", 0.2579, 0.2254, 0.7922], ["O", "1a", 0.3406, 0.7606, 0.7562], ["O", "1a", 0.3835, 0.7286, 0.1359], ["O", "1a", 0.3666, 0.726, 0.3713], ["O", "1a", 0.3897, 0.374, 0.5386], ["O", "1a", 0.394, 0.3713, 0.3031], ["O", "1a", 0.4627, 0.3039, 0.9185], ["O", "1a", 0.5002, 0.8376, 0.8802], ["O", "1a", 0.5245, 0.174, 0.7126], ["O", "1a", 0.5515, 0.5014, 0.0491], ["O", "1a", 0.5542, 0.1806, 0.2164], ["O", "1a", 0.5888, 0.2394, 0.1278], ["O", "1a", 0.5899, 0.2342, 0.6282], ["O", "1a", 0.6058, 0.9375, 0.2964], ["O", "1a", 0.5792, 0.5505, 0.4577], ["O", "1a", 0.6689, 0.0906, 0.4204], ["O", "1a", 0.7098, 0.0605, 0.8031], ["O", "1a", 0.7266, 0.6937, 0.9696], ["O", "1a", 0.7308, 0.7083, 0.2051], ["O", "1a", 0.7317, 0.0534, 0.0383], ["O", "1a", 0.7929, 0.6351, 0.5852], ["O", "1a", 0.8266, 0.1678, 0.5471], ["O", "1a", 0.8538, 0.5124, 0.3797], ["O", "1a", 0.8798, 0.8347, 0.7159], ["O", "1a", 0.888, 0.5148, 0.8831], ["O", "1a", 0.9158, 0.5722, 0.7945], ["O", "1a", 0.9228, 0.2506, 0.9614], ["O", "1a", 0.9222, 0.5505, 0.2916], ["O", "1a", 0.9319, 0.8945, 0.1259], ["O", "1a", 1.0126, 0.4293, 0.0893]], "relaxed_in": "r²SCAN", "starting_structure": "a calculated one from the Materials Project"}, "ground_state": {"method": "r²SCAN", "program": "dft", "energy_above_hull_meV_per_atom": 6, "magnetic_order": "ferrimagnetic", "kind_of_order_is_decided_in_this_method": false}, "notes_on_the_results": {"notes": ["Electrons: 4.10 mₑ at 5° from [1−10], 16.3 at 5° from [110] and 230 normal to the ab plane, with a harmonic mean of 9.68. Their density-of-states mass, that of one band with both spins which would hold as many carriers as all their valleys do, is 3.77 mₑ. At the edge's own wavevector, the next band of its spin lies 0.10 eV higher. Among the states within 0.1 eV of the edge, that vertical distance falls to about 0.06 eV. The other spin's edge lies about 0.13 eV higher.", "Holes: 13.3 mₑ at 11° from a, 21.0 at 12° from the normal to the ac plane and 8200 normal to the ab plane, with a harmonic mean of 24.4. Their density-of-states mass, that of one band with both spins which would hold as many carriers as all their valleys do, is 6.64 mₑ. At the edge's own wavevector, the next band of its spin lies 0.03 eV lower. Among the states within 0.1 eV of the edge, that vertical distance falls to about 0.01 eV. The other spin's edge lies about 0.06 eV lower.", "The gap of these bands, 1.24 eV, is well under HSE06's, 3.36, but HSE06 can overstate the gaps of such compounds, so either may be the nearer.", "The remaining notes are on the crystal's structure and ground state.", "The magnetic order is undecided, since the lowest states are too close to rank with confidence.", "Without a U, the gap in r²SCAN of a compound with moments on an open d shell can be several times too narrow."], "on_the_method": {"known_error": "We have no test on magnets or on bands as narrow as its electrons' and holes', whose masses depend strongly on the functional, and whose real carriers often hop as small polarons."}}, "run_times": {"this_property": ["r²SCAN single point with band energies, 10 runs (66 atoms, 98 k-points, spin-polarised): from 8.1 min (bands at 92 k-points) to 18 min (bands at 104 k-points) on 16 vCPUs (Intel Xeon), summing to 2.0 h.", "BoltzTraP2, band interpolation and Boltzmann transport (66 atoms, 36 bands, 179 irreducible k-points): 5 s on 4 vCPUs (AMD EPYC).", "Together these used 33 vCPU-hours."]}}